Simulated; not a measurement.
{"formula": "WMoB2", "space_group": "I-4m2", "property": "electric field gradients and quadrupole couplings", "method": {"name": "r²SCAN", "program": "dft", "known_error": "In our tests on 74 crystals, 83 quadrupole couplings of various elements lay typically 10% from the measured ones, and within 25% four times in five, though small ones can be far off."}, "notes": ["The gradients are for atoms at rest. Vzz is the tensor's principal value of largest size. A coupling is the size of eQVzz/h, for the isotope's tabulated quadrupole moment Q (Stone, IAEA, INDC(NDS)-0833, 2021). A site's number counts its element's sites in the structure's order.", "Spin–orbit coupling is left out, which can move the gradients at and beside W. In our tests it moved some heavy elements' by next to nothing, and Bi's in Bi₂Se₃ by over half.", "We haven't compared a gradient at W with measurement, so the known error doesn't cover it."], "caution": "Some of these results are doubtful; see the notes after them.", "values": {"sites": {"W": {"Vzz_1e21_V_per_m2": -4.34, "asymmetry": 0.49}, "Mo": {"Vzz_1e21_V_per_m2": 0.91, "asymmetry": 0.75, "isotope": "95Mo", "quadrupole_coupling_size_MHz": 0.482, "highest_NQR_line_MHz": 0.133}, "B1": {"Vzz_1e21_V_per_m2": -0.33, "asymmetry": 0.01, "Vzz_axis": "at right angles to c", "isotope": "11B", "quadrupole_coupling_size_MHz": 0.327, "highest_NQR_line_MHz": 0.164}, "B2": {"Vzz_1e21_V_per_m2": -0.3, "asymmetry": 0.07, "Vzz_axis": "at right angles to c", "isotope": "11B", "quadrupole_coupling_size_MHz": 0.295, "highest_NQR_line_MHz": 0.147}}}, "structure": {"cell": {"a": 3.122, "c": 16.936}, "sites": [["W", "4e", 0, 0, 0.1975], ["Mo", "4f", 0, 0.5, 0.0539], ["B", "4e", 0, 0, 0.3442], ["B", "4f", 0, 0.5, 0.5943]], "relaxed_in": "r²SCAN", "starting_structure": "a calculated one from the Open Quantum Materials Database"}, "ground_state": {"method": "r²SCAN", "program": "dft", "energy_above_hull_meV_per_atom": 0, "magnetic_order": "none"}, "notes_on_the_results": {"notes": ["By Löwdin's projections, B1's p orbital along the axis of Vzz holds 0.93 electrons, and the two across it 0.87 each on average; B2's p orbital along the axis of Vzz holds 0.91 electrons, and the two across it 0.85 each on average. These counts move charge from anions to cations, so they compare only between sites with like neighbours, and to about 0.03 electron. In our tests an imbalance of under 0.2 electron followed the gradient poorly.", "At W and Mo, a coarser mesh of k-points may change the gradient by up to a quarter, or by 0.04 × 10²¹ V/m² where it is small."]}, "run_times": {"this_property": ["r²SCAN single point with electric field gradients (8 atoms, 5,400 k-points): 14 s on 16 vCPUs (AMD EPYC).", "r²SCAN single point with electric field gradients (8 atoms, 2,304 k-points): 25 s on 4 vCPUs (AMD EPYC).", "r²SCAN single point (8 atoms, 1,024 k-points): 19 s on 4 vCPUs (AMD EPYC).", "Together these used 6.7 vCPU-minutes."]}}